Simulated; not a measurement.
{"formula": "Sr2CaMnO6", "space_group": "Pm", "property": "band gap", "method": {"name": "HSE06, without phonons or spin–orbit coupling", "program": "dft", "known_error": "In our tests on 44 magnetic insulators of 3d metals, HSE06 missed the measured gap, mostly an edge of absorption, by 0.7 eV on average, and was usually too wide."}, "notes": ["The least direct gap is taken within one spin.", "HSE06 can hold up moments and open a false gap in a compound that is really a metal, as many with one d electron or a mixed valence are.", "Coordinates of k are in the reciprocal axes of the conventional cell.", "The remaining notes are on the crystal's structure and ground state.", "r²SCAN+U can choose the wrong magnetic order, or give one to a crystal that really has none.", "With a U, an order of the d orbitals can distort a crystal far more than it really does."], "caution": "The crystal's structure or ground state is in some doubt; see the notes after the results.", "structure": {"cell": {"a": 5.671, "b": 8.235, "c": 5.735, "beta": 90.76}, "sites": [["Sr", "2c", 0, 0.2157, 0], ["Sr", "2c", 0.4965, 0.2197, 0.5072], ["Ca", "1a", 0.5013, 0, 0.0009], ["Ca", "1b", 0.0098, 0.5, 0.5353], ["Mn", "1a", 0.0026, 0, 0.5004], ["Mn", "1b", 0.5497, 0.5, 0.9882], ["O", "1a", 0.2262, 0, 0.7383], ["O", "1a", 0.2421, 0, 0.2784], ["O", "1a", 0.7673, 0, 0.7266], ["O", "1a", 0.7773, 0, 0.2638], ["O", "1b", 0.3519, 0.5, 0.2748], ["O", "1b", 0.3543, 0.5, 0.7439], ["O", "1b", 0.6034, 0.5, 0.3295], ["O", "1b", 0.8533, 0.5, 0.9017], ["O", "2c", 0.5343, 0.2742, 0.9977], ["O", "2c", 0.9917, 0.2327, 0.4896]], "relaxed_in": "r²SCAN+U (U = 1.7 eV on Mn)", "starting_structure": "a calculated one from the Open Quantum Materials Database"}, "values": {"band_gap_eV": 0.27, "gap_type": "indirect", "valence_top_at": "zone-boundary point k = (0, 0.5, 0)", "conduction_bottom_at": "zone-boundary point k = (0.5, 0.5, −0.5)", "least_direct_gap_eV": 0.41, "least_direct_gap_at": "zone-boundary point k = (0, 0.5, 0)", "sizes_of_the_largest_moments_within_atomic_spheres_μB": {"Mn": 2.51, "O": 0.47}}, "ground_state": {"method": "r²SCAN+U", "program": "dft", "energy_above_hull_meV_per_atom": 134, "band_gap_eV": 0.0, "magnetic_order": "ferrimagnetic"}, "notes_on_the_results": {"notes": ["Both edges belong to the minority spin.", "The remaining notes are on the crystal's structure and ground state.", "The crystal's relaxation began in space group Pmm2 with 20 atoms in the primitive cell, and didn't keep that symmetry.", "Against the structure on which the magnetic orders were first compared, the lowest one's relaxation strains the crystal by up to 1.2% and shifts atoms by up to 0.71 Å.", "The ground state's Fermi level lies about 0.4 eV below a gap of about 1.8 eV, with 2 holes between them for every 20 atoms.", "The crystal comes out as a metal with its U, which suits insulators: a U favours moments, and an order of charges or orbitals that would open a gap can be missed."]}, "run_times": {"this_property": ["HSE06 single point with band energies, 3 runs (20 atoms, 60 k-points, spin-polarised): from 1.8 min (bands at 5 k-points) to 2.7 min (bands at 14 k-points) on 16 vCPUs (AMD EPYC), summing to 6.9 min.", "PBEsol+U single point, 6 runs (20 atoms, 8 k-points, spin-polarised): 10 to 13 s each on 4 vCPUs (AMD EPYC), summing to 71 s.", "PBEsol+U search for the lowest filling of the orbitals (20 atoms, 8 k-points, spin-polarised, light settings): 14 s on 4 vCPUs (AMD EPYC).", "Together these used 1.9 vCPU-hours."]}}